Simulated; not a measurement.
{"formula": "TiNi9Zn2", "space_group": "P4/mmm", "property": "optical response and colour of a metal", "method": {"name": "r²SCAN", "program": "dft", "known_error": "In our tests on 21 metals, its reflectance near 633 nm missed the measured one by 4 percentage points in the median, but by 19 to 28 in copper, TiN and AuAl₂, and in an earlier test by 38 in VN."}, "notes": ["The spectrum is that of independent particles, without local fields or spin–orbit coupling. The free electrons' damping isn't calculated, but taken as 0.1 eV. The transitions between bands are smeared by 0.1 eV, and their lifetimes, which would smooth peaks and dips, are left out.", "A reflectance is a flat surface's at normal incidence, and the colour is that of its mirror reflection in daylight. They and ε are means over polarisations. The film is free-standing and has that mean ε, and the sunlight is AM1.5G. The sphere is far smaller than the wavelength, and a value for a range is a mean over photon energy.", "These are the figures of the magnetic order that is given, and can change much with that order. The plasma energy and colour can be far off if the moments are false.", "The lowest plasmon is taken as the first energy at which ε₁ rises through zero with an ε₂ under 2, or under 5 if that zero is sharp. The strongest peak of energy loss can lie far higher. Over 8 eV ε₁ often grazes zero, so the plasmon can be many eV wide, and another zero could have counted. Its energy hasn't been tested against measurement.", "The remaining notes are on the crystal's structure and ground state.", "r²SCAN can give a metal moments that are too large, or that the real one lacks, and can choose the wrong order."], "caution": "The crystal's structure or ground state is in some doubt; see the notes after the results.", "structure": {"cell": {"a": 3.551, "c": 10.6}, "sites": [["Ti", "1a", 0, 0, 0], ["Ni", "1c", 0.5, 0.5, 0], ["Ni", "2e", 0, 0.5, 0.5], ["Ni", "2h", 0.5, 0.5, 0.3337], ["Ni", "4i", 0, 0.5, 0.1685], ["Zn", "2g", 0, 0, 0.3357]], "relaxed_in": "r²SCAN", "starting_structure": "a calculated one from the Alexandria database"}, "values": {"unscreened_plasma_energy_of_free_electrons_eV": 3.56, "least_unscreened_plasma_energy_over_polarisations_eV": 2.52, "polarisation_of_plasmon_and_onset": "across c", "lowest_plasmon_eV": 11.52, "interband_onset_eV": null, "reflectance_percent": {"450 nm": 60, "550 nm": 65, "633 nm": 71, "650 nm": 72}, "permittivity_at_633_nm": {"ε1": -16, "ε2": 27}, "interband_ε2": {"0.5 eV": 64, "0.75 eV": 57, "1 eV": 50, "1.25 eV": 48, "1.5 eV": 59, "2 eV": 25, "3 eV": 15, "5 eV": 6.7}, "plasmonic_quality_−ε1/ε2_at_633_nm": 0.6, "colour_CIELAB": {"L*": 85, "a*": 2, "b*": 5, "C*": 5}, "sunlight_absorbed_by_an_opaque_piece_percent": 33, "daylight_through_a_10_nm_film_percent": 19, "width_of_hyperbolic_range_eV": 0.0, "absorption_of_a_small_sphere_in_water_um2_per_um3": {"400 to 700 nm": 13, "700 to 1350 nm": 2.7}, "mean_interband_ε2_from_800_to_2500_nm": 54}, "ground_state": {"method": "r²SCAN", "program": "dft", "energy_above_hull_meV_per_atom": 6, "magnetic_order": "ferromagnetic", "kind_of_order_is_decided_in_this_method": false}, "notes_on_the_results": {"notes": ["The free electrons' plasma energy is 3.56 eV (4.0 across c and 2.5 along c). The plasmon is given for light polarised across c, where the crystal conducts best. That polarisation's ε₁ first rises through zero at 0.66 eV, but with an ε₂ of 54 that is too damped to count as a plasmon. The lowest zero that is sharp, or has little loss, is the plasmon at 11.52 eV.", "For light polarised across c, the ε₂ of the transitions between bands is already over 1 at 0.3 eV, the lowest energy that is looked at, so no onset is given. A clear window, in which it stays under 1 just above the plasmon, is looked for only where the plasmon lies under 5 eV.", "The absorption of a small sphere of it in water has no strong, clear peak between 0.5 and 5 eV, but rises to 80 μm² per μm³ by 5 eV. The sphere's plasmon needs ε₁ near −3.5 and a small ε₂.", "From 0.3 eV, the lowest energy that is looked at, to 0.65 eV, ε₁ is negative for one polarisation and positive for another. But to count as hyperbolic it has to be larger in size than ε₂ in both, and no such range is 0.05 eV wide. Within that stretch it comes nearest at 0.58 eV, where ε is −10 + 58i across c and 13 + 84i along c.", "The remaining notes are on the crystal's structure and ground state.", "The magnetic order is undecided, since the lowest states are too close to rank with confidence."]}, "run_times": {"this_property": ["r²SCAN single point with independent-particle optics (12 atoms, 784 k-points, 196-point k-mesh for the optics, 198 bands, k·p interpolation between the k-points, spin-polarised): 79 s on 16 vCPUs (AMD EPYC)."]}}